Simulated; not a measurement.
{"formula": "SrRh6Ge3Si", "space_group": "P-6m2", "property": "relaxed structure and formation energy", "method": {"name": "r²SCAN", "program": "dft", "known_error": "On alloys and other crystals with few anions or none in our tests, it missed measured formation enthalpies by 0.05 eV per atom and volumes by 1.5% on average. Its competing phases and elements may have used any of our builds. Put on one zero, their energies agreed within 0.13 meV per atom in nine of ten, but about one magnetic run in fifty ended in another state."}, "notes": ["A learned potential took the relaxation's first steps, and DFT finished it. No distortion of lower symmetry was looked for, except any that an order of spins or orbitals brings, so the crystal may be unstable against one.", "The hull is built from a list of measured and predicted phases of these elements, in the same method. Most of those were relaxed by a learned potential and then loosely by DFT, which in a few left the potential's cell as it was.", "In our tests the cohesive energies of 22 transition metals missed by 0.4 eV per atom on average, and a compound carries its elements' errors in proportion.", "The states at the Fermi level are averaged over about 0.1 eV.", "A label such as Rh1 counts that element's sites, in the structure's order.", "The formation energy is relative to fcc Sr (ferromagnetic in r²SCAN, unlike the real metal; the moments lower that metal by about 8 meV per Sr atom), fcc Rh, diamond Ge and diamond Si.", "Our list of phases has no other structure of this formula, so none was compared."], "values": {"formation_energy_eV_per_atom": -0.77, "energy_above_hull_meV_per_atom": 0, "cohesive_energy_eV_per_atom": 5.38, "band_gap_eV": 0.0, "states_at_fermi_level_per_eV_per_atom": 0.39, "unenhanced_sommerfeld_coefficient_mJ_per_K2_per_mol_of_atoms": 0.93, "density_g_per_cm3": 9.3, "volume_Å3_per_atom": 15.43, "magnetic_order": "none", "dimensions_of_bonding": 3, "is_polar": false, "nearest_neighbours_Å": {"Rh–Si": 2.44, "Rh–Ge": 2.51, "Sr–Ge": 3.13}, "neighbours": {"Sr": "6 Ge at 3.13 Å and 12 Rh (6 at 3.18 and 6 at 3.60 Å)", "Rh1": "1 Si at 2.44 Å, 4 Ge at 2.54 Å, 6 Rh (4 at 2.88 and 2 at 2.92 Å) and 2 Sr at 3.60 Å", "Rh2": "2 Si at 2.49 Å, 2 Ge at 2.51 Å, 6 Rh (2 at 2.75 and 4 at 2.88 Å) and 2 Sr at 3.18 Å", "Ge": "6 Rh (2 at 2.51 and 4 at 2.54 Å), 2 Ge at 2.87 Å and 2 Sr at 3.13 Å", "Si": "9 Rh (3 at 2.44 and 6 at 2.49 Å) [tricapped trigonal prism]"}, "shortest_distances_of_other_pairs_Å": {"Sr–Sr": 3.83, "Si–Si": 3.83}, "lowest_mixture_of_other_formulas": [{"formula": "SrRh6Ge4", "space_group": "P-6m2", "share_of_atoms": 0.5, "formation_energy_eV_per_atom": -0.68, "structure_is_from": "OQMD"}, {"formula": "SrRh3Ge2", "space_group": "Imma", "share_of_atoms": 0.273, "formation_energy_eV_per_atom": -0.762, "structure_is_from": "our own calculations"}, {"formula": "Rh3Si2", "space_group": "P-3m1", "share_of_atoms": 0.227, "formation_energy_eV_per_atom": -0.858, "structure_is_from": "the Materials Project"}], "energy_above_that_mixture_meV_per_atom": -27}, "structure": {"cell": {"a": 7.15, "c": 3.833}, "sites": [["Sr", "1a", 0, 0, 0], ["Rh", "3j", 0.5307, 0.4693, 0], ["Rh", "3k", 0.2049, 0.7951, 0.5], ["Ge", "3k", 0.8005, 0.1995, 0.5], ["Si", "1c", "1/3", "2/3", 0]], "relaxed_in": "r²SCAN", "before_relaxation": {"source": "a guess, made by putting other elements into another crystal's structure, and relaxing or resizing it with learned potentials", "space_group": "P-6m2", "cell": {"a": 7.139, "c": 3.845}, "sites": [["Sr", "1a", 0, 0, 0], ["Rh", "3j", 0.5306, 0.4694, 0], ["Rh", "3k", 0.2054, 0.7946, 0.5], ["Ge", "3k", 0.8011, 0.1989, 0.5], ["Si", "1c", "1/3", "2/3", 0]]}}, "notes_on_the_results": {"notes": ["The relaxed crystal is itself among the listed phases, one built by analogy with a form of LaRh₆Ge₃Si.", "No lower state came from starting with parallel spins."]}, "run_times": {"relaxation_and_ground_state": ["The learned potential PET-MAD, first guess at the structure, which DFT may not use (11 atoms): 10 s on 4 vCPUs (AMD EPYC).", "r²SCAN single point, 5 runs (11 atoms): from 13 s (225 k-points, light settings) to 27 s (637 k-points) on 4 vCPUs (AMD EPYC), summing to 99 s.", "r²SCAN relaxation (11 atoms, 270 k-points, 4 steps): 10 s on 16 vCPUs (AMD EPYC).", "r²SCAN single point with band energies (11 atoms, 360 k-points, bands at 128 k-points): 13 s on 16 vCPUs (Intel Xeon).", "Together these used 13 vCPU-minutes."]}}